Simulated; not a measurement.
{"formula": "C14H10CdN2O5", "space_group": "P2/c", "property": "Bader charges", "method": {"name": "r²SCAN+rVV10, with Bader's analysis of the density", "program": "our DFT code", "known_error": "In our tests on over 100 crystals, our DFT code's and VASP's mean charges of an element differed by 0.01 e in the median, and by about 0.3 e at most, in perchlorates, where our DFT code's match a calculation with all the electrons."}, "notes": ["Sites are numbered by element in the order of the structure's list, and are given only where an element's atoms differ by 0.05 e or more.", "A Bader charge is not an oxidation state: in a salt it's usually smaller, and in an alloy it also counts how the atoms share the space.", "Our own script averages the atoms' charges, and gives any maximum of the density on a bond between two like atoms of a non-metal or metalloid to those atoms.", "The remaining notes are on the crystal's structure and ground state.", "The gap in r²SCAN+rVV10 is typically 20 to 30% too narrow, by our tests."], "caution": "The crystal's structure or ground state is in some doubt; see the notes after the results.", "structure": {"cell": {"a": 14.823, "b": 6.337, "c": 6.66, "beta": 91.03}, "sites": [["N", "4g", 0.4957, 0.0985, 0.0053], ["H", "4g", 0.0379, 0.1013, 0.1717], ["H", "4g", 0.1847, 0.0426, 0.9674], ["H", "4g", 0.3044, 0.3752, 0.6641], ["H", "4g", 0.3373, 0.1129, 0.4283], ["H", "4g", 0.4567, 0.4707, 0.121], ["Cd", "2e", 0, 0.6566, 0.25], ["C", "4g", 0.1459, 0.4435, 0.0917], ["C", "4g", 0.2355, 0.3435, 0.0694], ["C", "4g", 0.2445, 0.1347, 1.0035], ["C", "4g", 0.3122, 0.4638, 0.1132], ["C", "4g", 0.3293, 0.0473, 0.9815], ["C", "4g", 0.397, 0.3779, 0.0895], ["C", "4g", 0.4062, 0.1692, 0.0252], ["O", "2e", 0, 0.0066, 0.25], ["O", "4g", 0.0736, 0.3342, 0.0684], ["O", "4g", 0.1421, 0.364, 0.6378]], "relaxed_in": "r²SCAN+rVV10", "starting_structure": "a measured one from the Crystallography Open Database"}, "values": {"mean_charges_e": {"N": -0.49, "H": 0.2, "Cd": 1.42, "C": 0.28, "O": -1.26}, "charges_of_unlike_sites_e": {"H1": 0.65, "H2": 0.09, "H3": 0.1, "H4": 0.09, "H5": 0.08, "C1": 1.65, "C2": -0.02, "C3": -0.01, "C4": -0.02, "C5": -0.02, "C6": -0.02, "C7": 0.36, "O1": -1.27, "O2": -1.28, "O3": -1.23}, "mean_basin_volumes_Å3": {"N": 14.0, "H": 5.2, "Cd": 14.9, "C": 9.7, "O": 16.5}}, "ground_state": {"method": "r²SCAN+rVV10", "program": "our DFT code", "energy_above_hull_meV_per_atom": 224, "magnetic_order": "none"}, "notes_on_the_results": {"notes": ["The remaining notes are on the crystal's structure and ground state.", "Its volume ends 6% smaller than in the measured structure from which it began."]}, "run_times": {"this_property": ["Our DFT code, r²SCAN+rVV10 single point with Bader charges (64 atoms, 60 k-points): 31 s on 16 vCPUs (AMD EPYC)."]}}